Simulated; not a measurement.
{"formula": "FeBeSi", "space_group": "Fdd2", "property": "effective masses", "method": {"name": "r²SCAN without spin–orbit coupling or phonons, as the bare bands' conductivity masses, averaged over each edge's carriers at 300 K", "program": "The DFT code and BoltzTraP2 26.3.1"}, "notes": ["A carrier's mass is the harmonic mean over directions.", "The distance to the next band is the least at one k-point, among the states within 0.1 eV of the edge.", "Coordinates of k are in the reciprocal axes of the conventional cell.", "The remaining notes are on the crystal's structure and ground state.", "In an intermetallic compound, boride, carbide or silicide of a transition metal, the gap in r²SCAN can be too wide as well as too narrow."], "caution": "Some of these results are doubtful; see the notes after them.", "structure": {"cell": {"a": 4.142, "b": 7.776, "c": 7.131}, "sites": [["Fe", "8a", 0, 0, 0], ["Be", "8a", 0, 0, 0.3263], ["Si", "8a", 0, 0, 0.6627]], "relaxed_in": "r²SCAN", "starting_structure": "a calculated one from the Alexandria database"}, "values": {"electron_mass_mₑ": 2.7, "electron_masses_by_direction_mₑ": {"along b": 1.9, "along c": 3.3, "along a": 3.6}, "electron_density_of_states_mass_mₑ": 5.4, "effective_density_of_conduction_states_at_300_K_per_cm3": 3.2e+20, "conduction_bottom_at": "near k = (0.63, 0, 0)", "distance_to_the_next_conduction_band_eV": 0.14, "hole_mass_mₑ": 3.2, "hole_masses_by_direction_mₑ": {"along a": 1.8, "along c": 4.8, "along b": 5.7}, "hole_density_of_states_mass_mₑ": 15, "effective_density_of_valence_states_at_300_K_per_cm3": 1.5e+21, "valence_top_at": "zone-boundary point k = (0.5, 0.5, 0.5)", "distance_to_the_next_valence_band_eV": 0.0}, "ground_state": {"method": "r²SCAN", "program": "dft", "energy_above_hull_meV_per_atom": 0, "magnetic_order": "none"}, "notes_on_the_results": {"notes": ["HSE06 puts the conduction bottom at zone-boundary point k = (0.5, 0.5, 0.5), so the electrons' masses may differ from these.", "HSE06 puts the valence top at Γ, so the holes' masses may differ from these."], "on_the_method": {"known_error": "We have no test on bands as narrow as its holes', whose masses depend strongly on the functional, and whose real carriers often hop as small polarons."}}, "run_times": {"this_property": ["r²SCAN single point with band energies, 6 runs (6 atoms, 384 k-points): from 6 s (bands at 1 k-point) to 21 s (bands at 320 k-points) on 4 vCPUs (Intel Xeon), summing to 71 s.", "BoltzTraP2, band interpolation and Boltzmann transport (6 atoms, 4 bands, 678 irreducible k-points): 13 s on 4 vCPUs (AMD EPYC).", "Together these used 5.6 vCPU-minutes."]}}